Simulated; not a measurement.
{"formula": "Y5RuPd2", "space_group": "Pbam", "property": "relaxed structure and formation energy", "method": {"name": "r²SCAN", "program": "dft", "known_error": "On alloys and other crystals with few anions or none in our tests, it missed measured formation enthalpies by 0.05 eV per atom and volumes by 1.5% on average. Its competing phases and elements may have used any of our builds. Put on one zero, their energies agreed within 0.13 meV per atom in nine of ten, but about one magnetic run in fifty ended in another state."}, "notes": ["A learned potential took the relaxation's first steps, and DFT finished it. No distortion of lower symmetry was looked for, except any that an order of spins or orbitals brings, so the crystal may be unstable against one.", "The hull is built from a list of measured and predicted phases of these elements, in the same method. Most of those were relaxed by a learned potential and then loosely by DFT, which in a few left the potential's cell as it was.", "In our tests the cohesive energies of 22 transition metals missed by 0.4 eV per atom on average, and a compound carries its elements' errors in proportion.", "The states at the Fermi level are averaged over about 0.1 eV.", "A label such as Y1 counts that element's sites, in the structure's order.", "The formation energy is relative to hcp Y (ferromagnetic in r²SCAN, unlike the real metal; the moments lower that metal by about 40 meV per Y atom), hcp Ru and fcc Pd (ferromagnetic in r²SCAN, unlike the real metal; the moments lower that metal by about 10 meV per Pd atom).", "Our list of phases has no other structure of this formula, so none was compared."], "structure": {"cell": {"a": 7.814, "b": 11.911, "c": 4.251}, "sites": [["Y", "2a", 0, 0, 0], ["Y", "4g", 0.1602, 0.301, 0], ["Y", "4h", 0.1778, 0.586, 0.5], ["Ru", "2c", 0, 0.5, 0], ["Pd", "4h", 0.0489, 0.8307, 0.5]], "relaxed_in": "r²SCAN", "before_relaxation": {"source": "a calculated one from the Alexandria database", "space_group": "Pbam", "cell": {"a": 7.827, "b": 11.955, "c": 4.278}, "sites": [["Y", "2a", 0, 0, 0], ["Y", "4g", 0.1587, 0.2993, 0], ["Y", "4h", 0.1794, 0.5853, 0.5], ["Ru", "2c", 0, 0.5, 0], ["Pd", "4h", 0.052, 0.8303, 0.5]]}}, "values": {"formation_energy_eV_per_atom": -0.578, "energy_above_hull_meV_per_atom": 29, "cohesive_energy_eV_per_atom": 4.97, "band_gap_eV": 0.0, "states_at_fermi_level_per_eV_per_atom": 0.59, "unenhanced_sommerfeld_coefficient_mJ_per_K2_per_mol_of_atoms": 1.4, "density_g_per_cm3": 6.37, "volume_Å3_per_atom": 24.73, "magnetic_order": "none", "dimensions_of_bonding": 3, "is_polar": false, "nearest_neighbours_Å": {"Y–Ru": 2.68, "Y–Pd": 2.95}, "neighbours": {"Y1": "4 Pd at 2.95 Å and 6 Y (4 at 3.45 and 2 at 3.56 Å)", "Y2": "1 Ru at 2.68 Å, 4 Pd (2 at 3.11 and 2 at 3.13 Å) and 5 Y (3 at 3.56 and 2 at 3.65 Å)", "Y3": "2 Ru at 2.74 Å (102° apart), 3 Pd (1 at 3.06, 1 at 3.08 and 1 at 3.72 Å) and 7 Y (3 at 3.45, 2 at 3.56 and 2 at 3.65 Å)", "Ru": "6 Y (2 at 2.68 and 4 at 2.74 Å) [octahedron, angles 78 to 102°]", "Pd": "9 Y (8 at 2.95 to 3.13 and 1 at 3.72 Å)"}, "lowest_mixture_of_other_formulas": [{"formula": "YPd", "space_group": "Cmcm", "share_of_atoms": 0.5, "formation_energy_eV_per_atom": -0.921, "structure_is_from": "the Materials Project"}, {"formula": "Y3Ru", "space_group": "Pnma", "share_of_atoms": 0.5, "formation_energy_eV_per_atom": -0.293, "structure_is_from": "the Materials Project"}], "energy_above_that_mixture_meV_per_atom": 29}, "notes_on_the_results": {"notes": ["No lower state came from starting with parallel spins."]}, "run_times": {"relaxation_and_ground_state": ["The learned potential PET-MAD, first guess at the structure, which DFT may not use (16 atoms): 14 s on 4 vCPUs (AMD EPYC).", "r²SCAN single point, 2 runs (16 atoms): 13 s (96 k-points, light settings) and 15 s (30 k-points, spin-polarised) on 4 vCPUs (AMD EPYC).", "r²SCAN single point, 3 runs (16 atoms): from 12 s (240 k-points) to 25 s (96 k-points, spin-polarised, light settings) on 16 vCPUs (Intel Xeon), summing to 55 s.", "r²SCAN relaxation (16 atoms, 120 k-points, 6 steps): 31 s on 16 vCPUs (Intel Xeon).", "r²SCAN single point with band energies (16 atoms, 112 k-points, bands at 126 k-points): 20 s on 16 vCPUs (AMD EPYC).", "Together these used 31 vCPU-minutes."]}}